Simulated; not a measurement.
{"formula": "Cu2AuZn2", "space_group": "C2/m", "property": "electric field gradients and quadrupole couplings", "method": {"name": "r²SCAN", "program": "dft", "known_error": "These runs use's own PAW data, which differ from the ground state's."}, "notes": ["The gradients are for atoms at rest. Vzz is the tensor's principal value of largest size. A coupling is the size of eQVzz/h, for the isotope's tabulated quadrupole moment Q (Stone, IAEA, INDC(NDS)-0833, 2021).", "Spin–orbit coupling is left out, which can move the gradients at and beside Au. In our tests it moved some heavy elements' by next to nothing, and Bi's in Bi₂Se₃ by over half."], "caution": "Some of these results are doubtful; see the notes after them.", "values": {"sites": {"Cu": {"Vzz_1e21_V_per_m2": -1.27, "asymmetry": 0.5, "isotope": "63Cu", "quadrupole_coupling_size_MHz": 6.76, "highest_NQR_line_MHz": 3.52}, "Au": {"Vzz_1e21_V_per_m2": -12.2, "asymmetry": 0.21, "Vzz_axis": "at 78° to its shortest bond (to Zn)", "isotope": "197Au", "quadrupole_coupling_size_MHz": 162, "highest_NQR_line_MHz": 81.5}, "Zn": {"Vzz_1e21_V_per_m2": 1.86, "asymmetry": 0.73, "isotope": "67Zn", "quadrupole_coupling_size_MHz": 5.48, "highest_NQR_line_MHz": 1.52}}}, "structure": {"cell": {"a": 8.276, "b": 3.704, "c": 5.962, "beta": 132.07}, "sites": [["Cu", "4i", 0.1954, 0, 0.5954], ["Au", "2a", 0, 0, 0], ["Zn", "4i", 0.4109, 0, 0.2199]], "relaxed_in": "r²SCAN", "starting_structure": "a calculated one from the Alexandria database"}, "ground_state": {"method": "r²SCAN", "program": "dft", "energy_above_hull_meV_per_atom": 8, "magnetic_order": "none"}, "notes_on_the_results": {"notes": ["By Löwdin's projections in the DFT code, Au's d orbitals hold 9.76 electrons, and dxy + dx²−y² − (dxz + dyz)/2 − dz² is 0.00, with z along the axis of Vzz. These counts move charge from anions to cations, so they compare only between sites with like neighbours, and to about 0.03 electron. A positive imbalance makes Vzz more positive, but uneven p orbitals, which aren't counted, often outweigh it.", "The gradient at Au is less sure than the known error says. Those of linear gold(I) were 11 to 38% too small, and those of square-planar gold(III) up to 1.9 mm/s off, most of all where the measured one is near zero.", "At Cu and Zn, a coarser mesh of k-points may change the gradient by up to a quarter, or by 0.04 × 10²¹ V/m² where it is small."]}, "run_times": {"this_property": ["r²SCAN single point with electric field gradients (5 atoms, 6,000 k-points): 93 s on 4 vCPUs (Intel Xeon).", "r²SCAN single point with electric field gradients on a coarser k-mesh as a check (5 atoms, 2,808 k-points): 58 s on 4 vCPUs (Intel Xeon).", "r²SCAN single point (5 atoms, 1,296 k-points): 34 s on 4 vCPUs (AMD EPYC).", "Together these used 12 vCPU-minutes."]}}